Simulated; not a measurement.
{"formula": "KNpTe2", "space_group": "R-3m", "property": "Mössbauer parameters", "of": {"nucleus": "237Np"}, "method": {"name": "r²SCAN+rVV10", "program": "dft", "known_error": "In our tests its isomer shifts missed 6 measured ones by 6 mm/s on average, of a range of 92."}, "notes": ["The parameters are for atoms at rest. They are calculated with harder PAW data than usual. Velocities are for the γ ray of 59.54 keV. The coupling is eQVzz, for the ground level's tabulated quadrupole moment Q of +3886 mb (Stone, IAEA, INDC(NDS)-0833, 2021).", "The isomer shift is against NpAl₂, from the density at the nucleus by a straight line that is fitted to the measured shifts of 6 sites. So few sites, of which only one is in a metal, make the known error itself unsure. The one of Np(VI) was missed by 16 mm/s when it was left out of the fit. We haven't compared this nucleus's calculated couplings with measured ones.", "Spin–orbit coupling is left out, which can move the gradients at and beside Np and Te. In our tests it moved some heavy elements' by next to nothing, and Bi's in Bi₂Se₃ by over half.", "The gradients are those of the magnetic state, whose order, uneven filling of the orbitals or slight distortion can give a site a gradient or an asymmetry that the structure's symmetry forbids.", "The remaining notes are on the crystal's structure and ground state.", "A partly filled 5f shell has several states in r²SCAN, and a calculation can end in one that is up to 0.1 eV per atom above the lowest, with another gap and another ranking of the magnetic orders.", "The ground state's moments on neptunium are the spins alone, without the orbital moments that spin–orbit coupling brings. The real moments on neptunium, and their order, may be quite different, or they may vanish.", "The ground state's two gaps alone don't show whether spin–orbit coupling has inverted the bands.", "With moments on an open 5f shell, the gap in r²SCAN+rVV10 was typically one to two thirds of HSE06's in our tests, both without spin–orbit coupling, which may narrow them.", "With spin–orbit coupling a gap in r²SCAN+rVV10 is usually too narrow, unless the bands are inverted, so it needn't be nearer the real one than the gap without.", "r²SCAN+rVV10 can choose the wrong magnetic order, or give one to a crystal that really has none."], "caution": "The crystal's structure or ground state is in some doubt; see the notes after the results.", "structure": {"cell": {"a": 4.583, "c": 24.282}, "sites": [["K", "3a", 0, 0, 0], ["Np", "3b", 0, 0, 0.5], ["Te", "6c", 0, 0, 0.239]], "relaxed_in": "r²SCAN+rVV10", "starting_structure": "a calculated one from the Alexandria database"}, "values": {"sites": {"Np": {"isomer_shift_mm_per_s": 24, "quadrupole_coupling_mm_per_s": null}}}, "ground_state": {"method": "r²SCAN+rVV10", "program": "dft", "energy_above_hull_meV_per_atom": 0, "magnetic_order": "ferromagnetic", "kind_of_order_is_decided_in_this_method": false}, "notes_on_the_results": {"notes": ["At Np the calculation gives a quadrupole coupling eQVzz of +9.62 mm/s, from Vzz = +4.92 along c and η = 0.22, with Vzz in 10²¹ V/m².", "No quadrupole coupling is given as a value, since the f shell may be partly filled, and this calculation can't be relied on for which of its orbitals are filled.", "No hyperfine field is given, since at Np it usually comes mostly from the 5f electrons' orbital moment, which needs spin–orbit coupling.", "The remaining notes are on the crystal's structure and ground state.", "The magnetic order is undecided, since the lowest states are too close to rank with confidence.", "The gap depends on the order: in r²SCAN+rVV10 and on the same k-points, another state, with opposed spins and no net moment, has a gap that is 0.16 eV wider.", "A distortion to a lower symmetry strains the crystal by up to 0.4%, which is averaged out in the structure that is given.", "The magnetic order is in doubt, since the runs that ranked the orders may have filled the orbitals differently."]}, "run_times": {"this_property": ["r²SCAN+rVV10 single point with electric field gradients (4 atoms, 256 k-points, spin-polarised, 800 eV cutoff): 3.5 min on 4 vCPUs (Intel Xeon)."]}}